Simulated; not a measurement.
{"formula": "Rb2S", "space_group": "Fm-3m", "property": "relaxed structure and ground state", "method": {"name": "rVV10", "program": "VASP 6.6.1", "in_general": "The crystal is relaxed with density functional theory in VASP, a plane-wave PAW code, using rVV10, a nonlocal van der Waals functional, with spin. DFT starts from a learned potential's guess (PET-MAD or PET-OMat) where that lies near the starting structure, and from the starting structure too where the guess goes far. A few collinear magnetic orders are tried wherever a moment survives, and the relaxation keeps the starting symmetry unless such an order lowers it. All this is at 0 K, for perfectly ordered crystals, without zero-point energy, spin–orbit coupling or a Hubbard U. VASP gives the energies, forces and stresses, and our own optimiser moves the atoms and the cell, with the stress corrected for the finite cutoff."}, "structure": {"cell": {"a": 7.745}, "sites": [["Rb", "8c", 0.25, 0.25, 0.25], ["S", "4a", 0, 0, 0]], "relaxed_in": "rVV10", "starting_structure": "a measured one from the Crystallography Open Database", "before_relaxation": {"space_group": "Fm-3m", "cell": {"a": 7.65}, "sites": [["Rb", "8c", 0.25, 0.25, 0.25], ["S", "4a", 0, 0, 0]]}}, "values": {"volume_Å3_per_atom": 38.71, "density_g_per_cm3": 2.9, "formation_energy_eV_per_atom": -1.114, "band_gap_eV": 1.61, "least_direct_gap_eV": 2.01, "magnetic_order": "none"}, "measured": ["Measured at an unlisted temperature: a = 7.650 Å (Wyckoff, Crystal Structures, volume 1, 1963; COD 9009068). The relaxed volume is 3.8% larger."], "notes_on_the_results": {"notes": ["Relaxed Rb₂S: space group Fm-3m, 3 atoms in the primitive cell, 38.71 Å³ per atom, 2.90 g/cm³", "Neighbours: Rb has 4 S at 3.35 Å [RbS₄ tetrahedron]. S has 8 Rb at 3.35 Å [SRb₈ cube]. The shortest Rb–Rb distance is 3.87 Å.", "Formation energy: −1.114 eV per atom, from bcc Rb (space group Im-3m) and orthorhombic S₈ (space group Fddd).", "Magnetism: no moments survive from a start with parallel spins.", "Band gap (rVV10): 1.61 eV, indirect, from X to Γ. The least direct gap is 2.01 eV, at Γ."]}, "run_times": {"this_calculation": ["VASP, rVV10 single point (3 atoms, 4×4×4 k-mesh, spin-polarised, light settings): 28 s on 16 vCPUs (Intel Xeon).", "The learned potential PET-OMat, finite-difference Hessian to precondition DFT's relaxation, 2 runs (3 atoms): 7 to 8 s each on 4 vCPUs (Intel Xeon).", "VASP, rVV10 relaxation, 2 runs (3 atoms): 68 s (4×4×4 k-mesh, 4 steps) and 78 s (6×6×6 k-mesh, 3 steps) on 16 vCPUs.", "VASP, rVV10 single point with band energies (3 atoms, 5×5×5 k-mesh, bands at 38 k-points): 28 s on 16 vCPUs (Intel Xeon).", "Together these used 55 vCPU-minutes."]}}